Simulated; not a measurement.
{"formula": "Ba2ZnFeO6", "space_group": "Fm-3m", "property": "magnetic ordering temperature, exchange couplings and magnons", "method": {"name": "r²SCAN linear response, with a classical Monte Carlo", "program": "The DFT code and UppASD 6.0.2"}, "notes": ["The spins are turned slightly, with all the electrons free to relax, and the energy is mapped on E = −Σ J e·e over pairs of unit vectors, so a positive J favours parallel spins.", "The response leaves out the U with which the crystal was relaxed.", "The Curie–Weiss temperature is much rougher than an ordering temperature, and can have the wrong sign where couplings compete.", "A coupling's neighbours are the number of such pairs that an atom of its first site has, on average.", "The remaining notes are on the crystal's structure and ground state.", "r²SCAN+U can choose the wrong magnetic order, or give one to a crystal that really has none."], "caution": "Some of these results are doubtful; see the notes after them.", "structure": {"cell": {"a": 7.969}, "sites": [["Ba", "8c", 0.25, 0.25, 0.25], ["Zn", "4a", 0, 0, 0], ["Fe", "4b", 0.5, 0.5, 0.5], ["O", "24e", 0.2637, 0, 0]], "relaxed_in": "r²SCAN+U (U = 2.5 eV on Fe)", "starting_structure": "a calculated one from the Alexandria database"}, "values": {"curie_temperature_K": 109, "mean_field_temperature_K": 117, "curie_weiss_temperature_K": 117, "model_keeps_the_order": true, "magnon_bandwidth_meV": 17, "mean_spins_with_what_they_induce_μB": {"Fe": 4.0}, "chief_couplings": [{"pair": "Fe–Fe", "distance_Å": 5.63, "neighbours": 12, "J_meV": 1.09}, {"pair": "Fe–Fe", "distance_Å": 7.97, "neighbours": 6, "J_meV": 1.0}, {"pair": "Fe–Fe", "distance_Å": 9.76, "neighbours": 24, "J_meV": 0.17}, {"pair": "Fe–Fe", "distance_Å": 11.27, "neighbours": 12, "J_meV": 0.16}, {"pair": "Fe–Fe", "distance_Å": 12.6, "neighbours": 24, "J_meV": 0.1}, {"pair": "Fe–Fe", "distance_Å": 14.91, "neighbours": 48, "J_meV": 0.03}]}, "ground_state": {"method": "r²SCAN+U", "program": "dft", "energy_above_hull_meV_per_atom": 114, "magnetic_order": "ferromagnetic"}, "notes_on_the_results": {"notes": ["An oxide or a halide without a gap is often a false metal, whose couplings can be far from the real crystal's.", "In this calculation it is a metal. The moment on O (0.25 μB) counts as induced, and not as a spin. Induced moments are by Hirshfeld's partitioning.", "All of one atom's couplings add up to: Fe +30.1 meV. The model fades them out between 12 and 24 Å, and each sum is of the faded ones, though the chief couplings are given whole.", "In the model this order is stable against every small turn, so no spiral, canting or other order lies lower.", "The magnons are from linear spin-wave theory without anisotropy, and the stiffness D of ħω = Dq² is 204 meV Å². That is an exchange stiffness A of 2.6 pJ/m. But the long waves depend too much on distant couplings for that to be given as a value. The higher magnons would be broadened by the electrons' spin flips.", "The response is on a k-mesh of 729 points, with a smearing of 0.1 eV.", "A metal's distant couplings converge slowly. In our test on 142 metals of up to 16 atoms, by the force theorem, a k-mesh 1.5 times as fine, with the couplings faded out by 36 Å, changed the mean-field temperature by a median 1%. It changed those stiffnesses and magnon speeds that we would give as values by a median 3%, and one in ten by over 14%, and it reversed the order's stability against small turns in 9 of the metals.", "The remaining notes are on the crystal's structure and ground state.", "The Fe ions lie on a symmetry axis and, by a rough count from the net moment, may have their d level partly filled. Uniform strains that split it led to no clearly lower state, but no run started from a Jahn–Teller distortion that alternates from ion to ion. So r²SCAN+U could have missed a gap that needs such a distortion, or an order of the orbitals or charges.", "The crystal comes out as a metal with its U, which suits insulators: a U favours moments, and an order of charges or orbitals that would open a gap can be missed."]}, "run_times": {"this_property": ["r²SCAN single point (10 atoms, 5×5×5 k-mesh, spin-polarised, light settings): 10 s on 4 vCPUs (Intel Xeon).", "r²SCAN single point with exchange couplings (10 atoms, 9×9×9 k-mesh, spin-polarised): 5.9 min on 4 vCPUs (Intel Xeon).", "UppASD, classical Heisenberg Monte Carlo temperature scan with the model's ground state and spin waves (1 spin and 229 couplings per cell, supercells of some thousands of spins): 2.8 min on 2 vCPUs (Intel Xeon).", "Together these used 30 vCPU-minutes."]}}